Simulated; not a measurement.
{"formula": "VCu2", "space_group": "P6/mmm", "property": "Bader charges", "method": {"name": "r²SCAN, with Bader's analysis of the density", "program": "our DFT code", "known_error": "In our tests on over 100 crystals, our DFT code's and VASP's mean charges of an element differed by 0.01 e in the median, and by about 0.3 e at most, in perchlorates, where our DFT code's match a calculation with all the electrons."}, "notes": ["A Bader charge is not an oxidation state: in a salt it's usually smaller, and in an alloy it also counts how the atoms share the space.", "Our own script averages the atoms' charges, and gives any maximum of the density on a bond between two like atoms of a non-metal or metalloid to those atoms.", "Electrons between the atoms, as in an electride, count as an atom's unless the density has a maximum there."], "caution": "The crystal's structure or ground state is in some doubt; see the notes after the results.", "structure": {"cell": {"a": 4.16, "c": 2.432}, "sites": [["V", "1a", 0, 0, 0], ["Cu", "2d", "1/3", "2/3", 0.5]], "relaxed_in": "r²SCAN", "starting_structure": "a calculated one from the Alexandria database"}, "values": {"mean_charges_e": {"V": 0.88, "Cu": -0.44}, "mean_basin_volumes_Å3": {"V": 10.6, "Cu": 12.9}}, "ground_state": {"method": "r²SCAN", "program": "our DFT code", "energy_above_hull_meV_per_atom": 53, "magnetic_order": "antiferromagnetic"}, "notes_on_the_results": {"notes": ["The remaining notes are on the crystal's structure and ground state.", "Only some starts reach its moments, and DFT often gives such a metal moments that the real one lacks, so this one's may not be real."]}, "run_times": {"this_property": ["Our DFT code, r²SCAN single point with Bader charges (6 atoms, 1,440 k-points, spin-polarised): 49 s on 4 vCPUs (Intel Xeon)."]}}